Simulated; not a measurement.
{"formula": "Sr3Ni4As4", "space_group": "Immm", "property": "Bader charges", "method": {"name": "r²SCAN, with Bader's analysis of the density", "program": "our DFT code", "known_error": "In our tests on over 100 crystals, our DFT code's and VASP's mean charges of an element differed by 0.01 e in the median, and by about 0.3 e at most, in perchlorates, where our DFT code's match a calculation with all the electrons."}, "notes": ["Sites are numbered by element in the order of the structure's list, and are given only where an element's atoms differ by 0.05 e or more.", "A Bader charge is not an oxidation state: in a salt it's usually smaller, and in an alloy it also counts how the atoms share the space.", "Our own script averages the atoms' charges, and gives any maximum of the density on a bond between two like atoms of a non-metal or metalloid to those atoms.", "Electrons between the atoms, as in an electride, count as an atom's unless the density has a maximum there."], "values": {"mean_charges_e": {"Sr": 1.38, "Ni": -0.17, "As": -0.87}, "charges_of_unlike_sites_e": {"Ni1": -0.02, "Ni2": -0.31, "As1": -0.97, "As2": -0.76}, "mean_basin_volumes_Å3": {"Sr": 17.8, "Ni": 16.0, "As": 24.0}}, "structure": {"cell": {"a": 4.128, "b": 4.304, "c": 24.008}, "sites": [["Sr", "2a", 0, 0, 0], ["Sr", "4j", 0.5, 0, 0.1506], ["Ni", "4i", 0, 0, 0.2491], ["Ni", "4j", 0.5, 0, 0.3997], ["As", "4i", 0, 0, 0.4428], ["As", "4j", 0.5, 0, 0.3008]], "relaxed_in": "r²SCAN", "starting_structure": "a calculated one from the Alexandria database"}, "ground_state": {"method": "r²SCAN", "program": "our DFT code", "energy_above_hull_meV_per_atom": 42, "magnetic_order": "none"}, "run_times": {"this_property": ["Our DFT code, r²SCAN single point with Bader charges (11 atoms, 392 k-points): 63 s on 4 vCPUs (AMD EPYC)."]}}